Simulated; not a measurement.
{"formula": "CeIr3Si2", "space_group": "Imma", "property": "magnetic moments under pressure", "method": {"name": "r²SCAN, from cells of slightly less and more volume with the shape and atoms relaxed, at 0 K", "program": "dft", "known_error": "In our tests of r²SCAN on three strongly magnetic metals, the net moment's fall with pressure was within 12% of the measured one in two of them, but three times too small in YFe₂, and in 29 crystals whose d ln m/d ln V was 1 or more, another meta-GGA found no magnetic order in half, and typically differed by a factor of two in the rest."}, "notes": ["The values leave out spin–orbit coupling.", "The remaining notes are on the crystal's structure and ground state.", "r²SCAN leaves the 4f electron of trivalent Ce at the Fermi level, which can make an insulator a metal. A partly filled 4f shell has several states in r²SCAN, and a calculation can end in one that is up to 0.1 eV per atom above the lowest.", "r²SCAN can give a metal moments that are too large, or that the real one lacks, and can choose the wrong order."], "caution": "Some of these results are doubtful; see the notes after them.", "values": {"log_moment_slope_with_log_volume": null, "hydrostatic_bulk_modulus_GPa": null}, "structure": {"cell": {"a": 7.176, "b": 9.754, "c": 5.615}, "sites": [["Ce", "4e", 0, 0.25, 0.7186], ["Ir", "4c", 0.25, 0.25, 0.25], ["Ir", "8f", 0.2813, 0, 0], ["Si", "8h", 0, 0.079, 0.2]], "relaxed_in": "r²SCAN", "starting_structure": "a measured one from the Crystallography Open Database"}, "ground_state": {"method": "r²SCAN", "program": "dft", "energy_above_hull_meV_per_atom": 27, "magnetic_order": "ferromagnetic", "kind_of_order_is_decided_in_this_method": false}, "notes_on_the_results": {"notes": ["Under pressure the energy jumps in a strained cell, as it does where the electrons end in another state, so no slope is given.", "Its elastic constants didn't settle whether the structure is mechanically stable, and these results are for it with its symmetry kept.", "The remaining notes are on the crystal's structure and ground state.", "Learned potentials relaxed some other structures of this formula and put them higher, and DFT didn't calculate them, so one may still be lower.", "The magnetic order is undecided, since the lowest states are too close to rank with confidence."]}, "run_times": {"this_property": ["r²SCAN relaxation in a fixed cell, 6 runs (24 atoms, 256 k-points, spin-polarised): from 6.4 min (3 steps) to 16 min (5 steps) on 16 vCPUs (AMD EPYC), summing to 81 min.", "r²SCAN relaxation in a fixed cell, 2 runs (24 atoms, 256 k-points, spin-polarised): 39 min (4 steps) and 42 min (5 steps) on 32 vCPUs (AMD EPYC).", "r²SCAN relaxation in a fixed cell, with its SCF unconverged (24 atoms, 256 k-points, spin-polarised): 10 min on 16 vCPUs (AMD EPYC).", "Together these used 68 vCPU-hours."]}}